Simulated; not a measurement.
{"material": "ZrO2 with Ca on 3.12% of the cation sites and Ta on 6.25% of the cation sites, stress-free", "wanted": "its permittivity, stiffness and piezoelectric constants", "series": ["Fluorite oxides with 1 Ca on cation sites and 2 Ta on cation sites, in a cell of 32 formula units, stress-free: the host changes", "ZrO2 with 1 X on cation sites and 2 Ta on cation sites, in a cell of 32 formula units, stress-free: the element X changes", "ZrO2 with n Ca on cation sites and 2n Ta on cation sites, in a cell of 32 formula units, stress-free: the number n changes"], "method": "Plane-wave PAW DFT in our DFT code, at 0 K, in a neutral periodic cell of 32 formula units, Zr29Ta2CaO64, with a smooth cutoff centred at 570 eV (510 in HSE06). Structures were searched with the learned potential PET-MAD, and relaxed on the forces of r²SCAN+rVV10. The cations are in one fixed quasi-random arrangement. The search for the tetragonal phase leans against forms in which Hf and Zr lose their eighth bond, so such a form can lie lower. The cell's edges are relaxed and its angles held, but for the monoclinic one. Values in r²SCAN, PBEsol, LDA and HSE06 are each relaxed again in that functional, on its own lattice. Gaps are between the last filled and the first empty level on four k-points that include Γ, after a search for lower electronic states. Optical permittivities and Born charges are by perturbation theory, on k-points that our DFT code refines. The ions' harmonic response, the stiffness and the Berry phases are by finite differences on the k-point (¼, ¼, ¼), and in HSE06 on those four points.", "definitions": "Permittivities are relative and at fixed strain, stiffnesses are at fixed field, and piezoelectric constants are the proper ones. All are those of one domain, with no part from moving walls, hopping defects or a change of phase. Axes 1, 2 and 3 are x, y and z, which lie along or near each cell's a, b and c. In the polar phase a is the long axis, and c points along the polarisation as counted from the fluorite structure. The tetragonal phase has a cell like the fluorite's, and its fourfold axis is that of its largest shift, which is usually a. d33f is along c, with the plane across it clamped. A mean is a third of the trace. The effective polar frequency is that at which one vibration with all the Born charges' strength would give the ions' part of the permittivity. The shifts are means along axis 3, for a field or a strain along it, and linearity is tested only there. Coordinations are Hoppe's effective ones.", "known_errors": ["Mean errors of r²SCAN+rVV10 against measurements at room temperature, with marks that were set beforehand: monoclinic and polar fluorites' static permittivity, 17% on 4 values (mark 25%); bulk yttria-stabilised zirconia's static permittivity, 21% on 4 values (mark 20%) and 44% on 1 change with doping, which misses; doped tetragonal and cubic films' static permittivity, 41% on 6 values (mark 25%), which misses; yttria-stabilised zirconia's optical permittivity, 9% on 1 value (mark 10%).", "For HfO2 and its alloys alone, the sizes were off by these amounts: static permittivity −31 to +145% (8 values).", "For ZrO2 and its alloys alone, the sizes were off by these amounts: static permittivity −11 to +27% (6 values); optical permittivity +9% (1 value).", "Laboratories differ by up to about half on these permittivities. Stiffnesses, piezoelectric constants, strained films and uncompensated vacancies weren't checked against measurements.", "Against denser k-meshes, in one or two doped cells, the semilocal permittivities, stiffnesses and e33 moved by 0.2% at most, and the shears' e by under 2%, but the one k-point splits tetragonal HfO2's two equal principal values by up to 6%.", "In 16 polar cells VASP, along our DFT code's patterns of shifts, differed on average by 2.9% in the ions' part of ε33, 3.7% in e33 and 0.6% in C33.", "In 3 doped hafnias, the standard deviation between two or three quasi-random arrangements was 0 to 2% in the monoclinic phase's mean static permittivity, 1 to 5% in the polar one's, 18 to 39% in the tetragonal one's and 7 to 43% in e33.", "In 5 doped zirconias, the standard deviation between two or three quasi-random arrangements was 0 to 1% in the monoclinic phase's mean static permittivity, 1 to 10% in the polar one's, 2 to 7% in the tetragonal one's and 3 to 32% in e33."], "phases": {"polar orthorhombic (Pca2₁)": {"mean_static_permittivity": {"r²SCAN+rVV10": 25.3, "r²SCAN": 26.2, "PBEsol": 26.6, "LDA": 24.7, "HSE06": 25.2}, "static_permittivity_11_22_33": {"r²SCAN+rVV10": [21.8, 27.5, 26.6], "r²SCAN": [22.3, 28.8, 27.6], "PBEsol": [23.0, 29.5, 27.3], "LDA": [21.6, 27.2, 25.4], "HSE06": [21.3, 27.6, 26.6]}, "mean_optical_permittivity": {"r²SCAN+rVV10": 5.06, "r²SCAN": 5.04, "PBEsol": 5.52, "LDA": 5.51, "HSE06": 4.68}, "e33_C_per_m2": {"r²SCAN+rVV10": -1.62, "r²SCAN": -1.45, "PBEsol": -1.5, "LDA": -1.72, "HSE06": -1.38}, "e31_C_per_m2": {"r²SCAN+rVV10": -1.75, "r²SCAN": -2.07, "PBEsol": -1.64, "LDA": -1.26, "HSE06": -2.15}, "e32_C_per_m2": {"r²SCAN+rVV10": -1.85, "r²SCAN": -1.87, "PBEsol": -1.74, "LDA": -1.66, "HSE06": -1.77}, "e15_C_per_m2": {"r²SCAN+rVV10": -0.24, "r²SCAN": -0.3, "PBEsol": -0.24, "LDA": -0.17, "HSE06": -0.32}, "e24_C_per_m2": {"r²SCAN+rVV10": 0.76, "r²SCAN": 0.77, "PBEsol": 0.8, "LDA": 0.79, "HSE06": 0.67}, "d33_pm_per_V": {"r²SCAN+rVV10": -2.6, "r²SCAN": -1.8, "PBEsol": -2.4, "LDA": -3.4, "HSE06": -1.5}, "d31_pm_per_V": {"r²SCAN+rVV10": -2.8, "r²SCAN": -4.5, "PBEsol": -2.7, "LDA": -0.9, "HSE06": -5.1}, "d32_pm_per_V": {"r²SCAN+rVV10": -3.0, "r²SCAN": -2.8, "PBEsol": -2.9, "LDA": -2.8, "HSE06": -2.4}, "d15_pm_per_V": {"r²SCAN+rVV10": -2.7, "r²SCAN": -3.7, "PBEsol": -2.9, "LDA": -1.8, "HSE06": -4.0}, "d24_pm_per_V": {"r²SCAN+rVV10": 8.8, "r²SCAN": 9.1, "PBEsol": 10.0, "LDA": 9.3, "HSE06": 7.7}, "d33f_pm_per_V": {"r²SCAN+rVV10": -4.41, "r²SCAN": -3.91, "PBEsol": -4.22, "LDA": -4.72, "HSE06": -3.58}, "C11_C22_C33_GPa": {"r²SCAN+rVV10": [367, 380, 366], "r²SCAN": [340, 378, 371], "PBEsol": [356, 367, 355], "LDA": [395, 386, 365], "HSE06": [337, 393, 386]}, "C23_C13_C12_GPa": {"r²SCAN+rVV10": [124, 108, 143], "r²SCAN": [123, 98, 130], "PBEsol": [123, 109, 142], "LDA": [131, 126, 163], "HSE06": [127, 96, 129]}, "C44_C55_C66_GPa": {"r²SCAN+rVV10": [86, 88, 125], "r²SCAN": [84, 81, 119], "PBEsol": [80, 83, 119], "LDA": [86, 92, 129], "HSE06": [88, 80, 120]}, "Hill_bulk_and_shear_moduli_GPa": {"r²SCAN+rVV10": [206, 107], "r²SCAN": [198, 104], "PBEsol": [203, 102], "LDA": [220, 108], "HSE06": [201, 106]}, "gap_eV": {"r²SCAN+rVV10": 4.13, "r²SCAN": 4.13, "PBEsol": 3.62, "LDA": 3.62, "HSE06": 5.28}, "lattice_constants_A": {"r²SCAN+rVV10": [5.269, 5.056, 5.082], "r²SCAN": [5.286, 5.067, 5.098], "PBEsol": [5.256, 5.047, 5.071], "LDA": [5.212, 5.011, 5.03], "HSE06": [5.269, 5.054, 5.084]}, "what_explains_them_in_r²SCAN+rVV10": {"volume_per_cation_site_A3": 33.85, "density_g_per_cm3": 6.242, "by_element": {"Ta": {"coordination": 6.6, "bond_A": 2.047, "bader_charge_e": 3.04, "mean_born_charge_e": 6.3, "shift_against_O_pm_per_MV_per_cm": 0.76, "shift_against_O_pm_per_percent_of_strain": -1.06}, "Zr": {"coordination": 6.7, "bond_A": 2.145, "bader_charge_e": 2.69, "mean_born_charge_e": 5.38, "shift_against_O_pm_per_MV_per_cm": 0.89, "shift_against_O_pm_per_percent_of_strain": -1.18}, "Ca": {"coordination": 6.8, "bond_A": 2.302, "bader_charge_e": 1.58, "mean_born_charge_e": 2.58, "shift_against_O_pm_per_MV_per_cm": 0.84, "shift_against_O_pm_per_percent_of_strain": -1.63}, "O": {"coordination": 3.4, "bond_A": 2.138, "bader_charge_e": -1.34, "mean_born_charge_e": -2.67}}, "largest_shear_stress_that_the_held_shape_leaves_GPa": 0.3, "anions'_mean_polar_shift_A": 0.289, "effective_polar_frequency_per_cm": 304, "ions'_part_of_the_permittivity_33": {"linear": 21.6, "between fields of ±1 MV/cm": 21.6}, "with_the_ions_clamped": {"e33_C_per_m2": 0.65, "C33_GPa": 423}, "ions'_part_of_e33_C_per_m2": {"linear": -2.27, "between strains of ±0.5%": -2.27}}}, "tetragonal (P4₂/nmc)": {"mean_static_permittivity": {"r²SCAN+rVV10": 50.4, "r²SCAN": 55.8, "PBEsol": 52.6, "LDA": 40.9, "HSE06": 46.1}, "static_permittivity's_principal_values": {"r²SCAN+rVV10": [20.3, 58.4, 72.6], "r²SCAN": [19.6, 68.6, 79.2], "PBEsol": [22.3, 60.8, 74.7], "LDA": [24.2, 46.9, 51.6], "HSE06": [19.9, 57.3, 61.1]}, "mean_optical_permittivity": {"r²SCAN+rVV10": 5.1, "r²SCAN": 5.06, "PBEsol": 5.57, "LDA": 5.57, "HSE06": 4.71}, "Hill_bulk_and_shear_moduli_GPa": {"r²SCAN+rVV10": [184, 60]}, "gap_eV": {"r²SCAN+rVV10": 4.39, "r²SCAN": 4.38, "PBEsol": 3.89, "LDA": 3.93, "HSE06": 5.48}, "lattice_constants_A": {"r²SCAN+rVV10": [5.197, 5.09, 5.079], "r²SCAN": [5.23, 5.098, 5.09], "PBEsol": [5.173, 5.08, 5.067], "LDA": [5.04, 5.101, 5.04], "HSE06": [5.212, 5.085, 5.079]}, "share_of_Hf_and_Zr_with_eight_bonds_of_those_that_vacancies_allow": {"r²SCAN+rVV10": 0.97, "r²SCAN": 0.97, "PBEsol": 1.0, "LDA": 1.0, "HSE06": 0.86}, "what_explains_them_in_r²SCAN+rVV10": {"volume_per_cation_site_A3": 33.59, "density_g_per_cm3": 6.29, "by_element": {"Ta": {"coordination": 4.7, "bond_A": 1.952, "bader_charge_e": 3.0, "mean_born_charge_e": 6.19, "shift_against_O_pm_per_MV_per_cm": 3.27}, "Zr": {"coordination": 6.7, "bond_A": 2.156, "bader_charge_e": 2.7, "mean_born_charge_e": 5.46, "shift_against_O_pm_per_MV_per_cm": 2.31}, "Ca": {"coordination": 7.7, "bond_A": 2.34, "bader_charge_e": 1.59, "mean_born_charge_e": 2.52, "shift_against_O_pm_per_MV_per_cm": 2.84}, "O": {"coordination": 3.3, "bond_A": 2.144, "bader_charge_e": -1.34, "mean_born_charge_e": -2.71}}, "largest_shear_stress_that_the_held_shape_leaves_GPa": 0.2, "anions'_mean_tetragonal_shift_along_a_b_c_A": [0.25, 0.08, 0.03], "effective_polar_frequency_per_cm": 204, "ions'_part_of_the_permittivity_33": {"linear": 59.7, "between fields of ±1 MV/cm": 60.1}}}, "monoclinic (P2₁/c)": {"mean_static_permittivity": {"r²SCAN+rVV10": 20.2, "r²SCAN": 20.5, "PBEsol": 21.0, "LDA": 19.8, "HSE06": 19.7}, "static_permittivity's_principal_values": {"r²SCAN+rVV10": [16.2, 21.3, 23.0], "r²SCAN": [16.7, 21.6, 23.4], "PBEsol": [17.0, 22.0, 24.1], "LDA": [16.0, 20.8, 22.7], "HSE06": [16.3, 20.5, 22.2]}, "mean_optical_permittivity": {"r²SCAN+rVV10": 4.9, "r²SCAN": 4.86, "PBEsol": 5.32, "LDA": 5.32, "HSE06": 4.52}, "Hill_bulk_and_shear_moduli_GPa": {"r²SCAN+rVV10": [166, 92]}, "gap_eV": {"r²SCAN+rVV10": 4.05, "r²SCAN": 4.01, "PBEsol": 3.49, "LDA": 3.51, "HSE06": 5.14}, "lattice_constants_A": {"r²SCAN+rVV10": [5.282, 5.123, 5.229], "r²SCAN": [5.326, 5.149, 5.222], "PBEsol": [5.291, 5.124, 5.208], "LDA": [5.234, 5.081, 5.179], "HSE06": [5.321, 5.147, 5.195]}, "what_explains_them_in_r²SCAN+rVV10": {"angles_deg": [90.0, 90.0, 99.1], "volume_per_cation_site_A3": 34.93, "density_g_per_cm3": 6.049, "by_element": {"Ta": {"coordination": 6.7, "bond_A": 2.048, "bader_charge_e": 3.04, "mean_born_charge_e": 6.3, "shift_against_O_pm_per_MV_per_cm": 0.6}, "Zr": {"coordination": 6.7, "bond_A": 2.14, "bader_charge_e": 2.68, "mean_born_charge_e": 5.31, "shift_against_O_pm_per_MV_per_cm": 0.58}, "Ca": {"coordination": 6.8, "bond_A": 2.293, "bader_charge_e": 1.58, "mean_born_charge_e": 2.54, "shift_against_O_pm_per_MV_per_cm": 0.45}, "O": {"coordination": 3.4, "bond_A": 2.136, "bader_charge_e": -1.33, "mean_born_charge_e": -2.64}}, "largest_shear_stress_that_the_held_shape_leaves_GPa": 0.4, "effective_polar_frequency_per_cm": 345, "ions'_part_of_the_permittivity_33": {"linear": 16.3, "between fields of ±1 MV/cm": 16.3}}}}, "changes": {"from": "ZrO2, stress-free", "the polar phase's mean static permittivity": {"r²SCAN+rVV10": 0.3, "r²SCAN": 0.4, "PBEsol": 0.2, "LDA": 0.2, "HSE06": 0.4, "methods_agree_on_the_sign": "too close to tell"}, "the polar phase's e33, in C/m²": {"r²SCAN+rVV10": 0.04, "r²SCAN": 0.03, "PBEsol": 0.06, "LDA": 0.06, "HSE06": 0.03, "methods_agree_on_the_sign": "yes"}, "the polar phase's d33 with its plane clamped, in pm/V": {"r²SCAN+rVV10": 0.02, "r²SCAN": -0.01, "PBEsol": 0.07, "LDA": 0.04, "HSE06": -0.02, "methods_agree_on_the_sign": "too close to tell"}, "the tetragonal phase's mean static permittivity": {"r²SCAN+rVV10": 1.7, "r²SCAN": -1.0, "PBEsol": 1.1, "LDA": 0.7, "HSE06": -6.2, "methods_agree_on_the_sign": "no"}, "the monoclinic phase's mean static permittivity": {"r²SCAN+rVV10": 0.4, "r²SCAN": 0.4, "PBEsol": 0.4, "LDA": 0.3, "HSE06": 0.5, "methods_agree_on_the_sign": "yes"}}, "r²SCAN+rVV10_structure_of_the_polar_phase": {"cell_A": [[10.539, 0.0, 0.0], [0.0, 10.112, 0.0], [0.0, 0.0, 10.164]], "fractional_positions": {"Ta": "0.9828 0.9916 0.9988; 0.4842 0.4876 0.5025", "Zr": "0.9847 0.9905 0.5000; 0.0148 0.7577 0.7514; 0.0179 0.7567 0.2486; 0.9835 0.4912 0.9988; 0.9832 0.4901 0.5007; 0.0135 0.2612 0.7518; 0.0135 0.2598 0.2515; 0.7640 0.9906 0.7490; 0.7656 0.9930 0.2486; 0.7324 0.7562 0.9967; 0.7360 0.7570 0.4964; 0.7673 0.4931 0.2509; 0.7367 0.2622 0.9966; 0.7347 0.2597 0.5034; 0.4849 0.9929 0.0024; 0.4853 0.9894 0.5003; 0.5155 0.7604 0.7544; 0.5159 0.7570 0.2504; 0.4861 0.4903 0.9994; 0.5158 0.2581 0.7497; 0.5175 0.2584 0.2497; 0.2655 0.9933 0.7500; 0.2661 0.9918 0.2508; 0.2356 0.7584 0.0017; 0.2352 0.7585 0.5013; 0.2643 0.4938 0.7503; 0.2659 0.4902 0.2505; 0.2364 0.2585 0.9972; 0.2325 0.2570 0.5005", "Ca": "0.7627 0.4938 0.7471", "O": "0.8668 0.8617 0.8780; 0.8843 0.8539 0.6243; 0.8662 0.8549 0.3710; 0.8928 0.8637 0.1205; 0.9411 0.5974 0.8290; 0.8205 0.5913 0.5478; 0.9401 0.5864 0.3123; 0.8177 0.5922 0.0715; 0.8774 0.3462 0.8806; 0.8860 0.3488 0.6194; 0.8655 0.3546 0.3733; 0.8837 0.3551 0.1263; 0.9387 0.0847 0.8256; 0.8170 0.0878 0.5691; 0.9344 0.0895 0.3180; 0.8209 0.0864 0.0620; 0.6144 0.9047 0.8746; 0.6328 0.8874 0.6243; 0.6162 0.8956 0.3732; 0.6359 0.8922 0.1246; 0.6775 0.6753 0.8245; 0.5635 0.6481 0.5635; 0.6856 0.6637 0.3136; 0.5641 0.6595 0.0708; 0.6093 0.3841 0.8800; 0.6189 0.3933 0.6147; 0.6120 0.3993 0.3764; 0.6362 0.3949 0.1262; 0.6882 0.1626 0.8136; 0.5692 0.1543 0.5711; 0.6860 0.1624 0.3195; 0.5710 0.1576 0.0729; 0.3658 0.8579 0.8754; 0.3833 0.8543 0.6238; 0.3669 0.8552 0.3745; 0.3834 0.8564 0.1255; 0.4337 0.5893 0.8192; 0.3222 0.5848 0.5632; 0.4386 0.5859 0.3276; 0.3173 0.5903 0.0730; 0.3633 0.3569 0.8729; 0.3849 0.3597 0.6219; 0.3688 0.3577 0.3781; 0.3858 0.3555 0.1248; 0.4324 0.0925 0.8224; 0.3187 0.0914 0.5714; 0.4337 0.0909 0.3201; 0.3162 0.0919 0.0711; 0.1110 0.8987 0.8798; 0.1350 0.8948 0.6255; 0.1177 0.8924 0.3749; 0.1318 0.8995 0.1216; 0.1897 0.6668 0.8176; 0.0716 0.6570 0.5722; 0.1879 0.6606 0.3185; 0.0710 0.6596 0.0711; 0.1193 0.3980 0.8740; 0.1345 0.3921 0.6252; 0.1169 0.3935 0.3742; 0.1350 0.3872 0.1244; 0.1840 0.1616 0.8178; 0.0676 0.1570 0.5686; 0.1835 0.1604 0.3183; 0.0625 0.1498 0.0632"}}, "run_times": ["one phase's search with PET-MAD, and its r²SCAN+rVV10 relaxations in our DFT code, 6 runs (96 atoms): 165 to 669 s each on 8 vCPUs (AMD EPYC, Intel Xeon).", "r²SCAN+rVV10 relaxations and responses to fields and strains, for 3 phases, in our DFT code (96 atoms): 4,210 s on 16 vCPUs (Intel Xeon).", "the phases relaxed again in r²SCAN, in our DFT code, with steps from PET-MAD (96 atoms): 183 s on 8 vCPUs (Intel Xeon).", "r²SCAN relaxations and responses to fields and strains, for 3 phases, in our DFT code (96 atoms): 3,351 s on 16 vCPUs (AMD EPYC).", "the phases relaxed again in PBEsol, in our DFT code, with steps from PET-MAD (96 atoms): 322 s on 8 vCPUs (Intel Xeon).", "PBEsol relaxations and responses to fields and strains, for 3 phases, in our DFT code (96 atoms): 1,390 s on 16 vCPUs (AMD EPYC).", "the phases relaxed again in LDA, in our DFT code, with steps from PET-MAD (96 atoms): 159 s on 8 vCPUs (AMD EPYC).", "LDA relaxations and responses to fields and strains, for 3 phases, in our DFT code (96 atoms): 793 s on 16 vCPUs (AMD EPYC).", "HSE06 relaxations and responses to fields and strains, for 3 phases, in our DFT code (96 atoms): 13,937 s on 16 vCPUs (AMD EPYC)."]}